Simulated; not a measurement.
{"formula": "Nb8W", "space_group": "I4/mmm", "property": "Bader charges", "method": {"name": "r²SCAN, with Bader's analysis of the density", "program": "our DFT code", "known_error": "In our tests on over 100 crystals, our DFT code's and VASP's mean charges of an element differed by 0.01 e in the median, and by about 0.3 e at most, in perchlorates, where our DFT code's match a calculation with all the electrons."}, "notes": ["Sites are numbered by element in the order of the structure's list, and are given only where an element's atoms differ by 0.05 e or more.", "A Bader charge is not an oxidation state: in a salt it's usually smaller, and in an alloy it also counts how the atoms share the space.", "Our own script averages the atoms' charges, and gives any maximum of the density on a bond between two like atoms of a non-metal or metalloid to those atoms.", "Electrons between the atoms, as in an electride, count as an atom's unless the density has a maximum there.", "The values leave out spin–orbit coupling."], "values": {"mean_charges_e": {"Nb": 0.11, "W": -0.9}, "charges_of_unlike_sites_e": {"Nb1": 0.19, "Nb2": 0.03}, "mean_basin_volumes_Å3": {"Nb": 17.4, "W": 20.6}}, "structure": {"cell": {"a": 9.873, "c": 3.279}, "sites": [["Nb", "8h", 0.3368, 0.3368, 0], ["Nb", "8i", 0.3331, 0, 0], ["W", "2a", 0, 0, 0]], "relaxed_in": "r²SCAN", "starting_structure": "a calculated one from the Alexandria database"}, "ground_state": {"method": "r²SCAN", "program": "our DFT code", "energy_above_hull_meV_per_atom": 6, "magnetic_order": "none"}, "run_times": {"this_property": ["Our DFT code, r²SCAN single point with Bader charges (9 atoms, 648 k-points): 27 s on 4 vCPUs (AMD EPYC)."]}}